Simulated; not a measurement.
{"material": "amorphous SiO₂/largely crystalline HfO₂ with an oxide layer of 50% Lu and 50% V", "family": "dipole layers between amorphous silica and largely crystalline hafnia", "design": {"dopant": "V", "codopant": "Lu", "share": 50}, "added_cations_1e14_per_cm2": {"Lu": 3.63, "V": 3.63}, "method": "Learned potentials made this structure. NEP89 quenched the two films, and PET-MAD relaxed them, and then, with every mass set to 25 u, melted the middle of the stack at 5000 K, held it at 3200 K for 4.5 ps, cooled it to 1400 K in 9 ps and then to 100 K, and relaxed it. r²SCAN at 500 eV (PAW, Γ point, dipole correction) then relaxed it for up to 12 steps, towards 0.12 eV/Å. Atoms tagged 0 stayed where the potentials put them, and those tagged 2 moved as one body. The undoped stacks' and crystalline oxides' values were calculated beforehand in the DFT code, with the same PAW files. A threshold shift is the vacuum step of a blank, which is the same stack with a layer of HfO₂, less this stack's.", "check_against_measurements": "This method missed its check: for six elements, differences between mean shifts were 0.32 V off, where 0.25 was allowed and predicting no change gives 0.44. That supports a large change's direction, and not its size. The other quantities are unchecked. No measured shift was compared for Lu. No measured shift was compared for V.", "limits": "There is no silicon channel, gate metal or fixed charge, and the layer was put at the interface by hand. The potentials have no explicit long-range electrostatics. PET-MAD's energies favour large dipoles more than r²SCAN's do, so it probably exaggerates differences between layers. The slab's free faces can set its gap. The melt's height is fixed by an assumed volume for each oxide, which the added thickness mostly repeats.", "note": "This is one small glass. Its step scatters from glass to glass by 0.6 to 1.2 V, depending on the layer, so only the mean of many is a prediction. A state's shares are as the DFT code divides it among the atoms, and another division would give other shares.", "zero_of_the_shifts": "The blank only adds HfO₂ to HfO₂, which should shift nothing, yet its vacuum step lies 0.26 ± 0.05 V from that of the stack with no layer, for an unknown cause. So the zero of these shifts is unsure by about that much, and those from the blank were mostly more negative than the measured ones. This layer's mean shift is negative from the blank and positive from the stack with no layer, so the calculation doesn't show which way it moves a threshold.", "threshold_shift_of_all_cells_V": {"mean": -0.132, "standard_error": 0.076, "cells": 128, "mean_from_the_stack_with_no_layer": 0.132}, "r2SCAN": {"vacuum_step_hafnia_less_silica_eV": -1.285, "slab_gap_eV": 2.158, "highest_filled_state_shares": {"Si": 0.0, "O": 0.93, "Hf": 0.03, "Lu": 0.02, "V": 0.01}, "lowest_empty_state_shares": {"Si": 0.0, "O": 0.26, "Hf": 0.01, "Lu": 0.01, "V": 0.71}, "threshold_shift_V": -0.331, "largest_force_left_eV_per_angstrom": 0.089, "dopants": {"Lu": {"effective_coordination_number": 5.14, "oxygen_bond_angstrom": 2.186, "share_of_its_oxygens_on_Si": 0.06, "share_of_its_oxygens_on_Hf": 0.72}, "V": {"effective_coordination_number": 4.29, "oxygen_bond_angstrom": 1.769, "share_of_its_oxygens_on_Si": 0.06, "share_of_its_oxygens_on_Hf": 0.67}}, "Si_O_Si_bridges": 46, "oxygens_on_one_Si": 4, "O_O_bonds": 0}, "structure_from_the_learned_potentials": {"cell_angstrom": [10.5, 10.5, 30.0], "elements": "Si O Si O O O O O O Si O O O O Si Si O Si O Si O O O O Si O Si Si O O Si O O Si Si Si O O O Si O Si O O O Si Si Si Si O O O O O O O O O O O Si Si O O Si O O Si O O O O Hf O O O O O O O O O O O Hf Hf Hf O Hf O O O O O Hf Hf O O Hf O Hf O O O Hf O O O O Hf Hf O O Hf O O O O Hf Hf O O Hf Hf O O Hf O O Hf O O O Hf Hf O O O Hf O Hf O Hf O Lu V O O O O O O O Lu O O O V V O Lu O O V Lu O O O", "tags": "111010101100101011100001100001100000100110101101111001101110001000011100111121222112111212221112212122221211222122212111211211122111122112212222111111111111111111111111", "positions_angstrom": [[4.838, 9.649, 11.708], [2.084, 2.237, 10.729], [2.213, 8.727, 11.707], [9.895, 1.526, 6.424], [3.745, 4.647, 14.321], [2.95, 8.216, 5.701], [3.627, 8.89, 12.546], [3.954, 6.67, 9.126], [1.717, 3.109, 15.365], [10.446, 0.45, 12.046], [7.539, 0.433, 5.655], [5.524, 9.154, 5.626], [1.461, 7.294, 11.939], [8.316, 4.594, 8.067], [7.722, 9.679, 11.674], [4.426, 3.384, 8.949], [5.785, 3.79, 12.768], [7.214, 4.666, 9.268], [0.23, 1.603, 13.093], [0.412, 2.685, 6.966], [1.203, 8.597, 7.613], [1.874, 0.763, 8.591], [1.94, 2.366, 6.55], [7.359, 6.233, 9.742], [8.091, 6.598, 11.149], [10.326, 4.081, 6.401], [7.068, 9.426, 6.096], [8.041, 10.284, 8.696], [0.317, 2.795, 8.595], [5.188, 8.719, 10.406], [3.567, 2.039, 11.374], [9.375, 7.399, 7.647], [2.1, 6.208, 7.196], [9.219, 7.242, 6.029], [4.06, 9.236, 6.356], [2.875, 1.327, 7.401], [8.045, 8.229, 19.735], [3.12, 4.274, 8.621], [8.546, 5.795, 5.704], [7.232, 4.278, 12.314], [6.28, 9.857, 12.44], [1.636, 7.568, 6.423], [8.096, 8.147, 11.468], [5.764, 4.244, 8.596], [7.496, 3.864, 10.71], [4.615, 3.38, 13.808], [8.265, 1.59, 6.532], [4.034, 8.279, 9.358], [0.514, 6.758, 10.722], [4.53, 2.998, 10.499], [7.566, 10.328, 10.208], [0.289, 7.352, 5.496], [3.415, 0.221, 6.357], [9.653, 6.03, 11.218], [2.664, 8.761, 10.125], [9.588, 9.929, 8.36], [8.339, 3.885, 13.464], [4.172, 0.542, 11.236], [8.976, 10.346, 12.422], [7.849, 1.303, 8.111], [10.303, 8.498, 8.41], [2.657, 5.803, 8.67], [1.42, 5.871, 9.73], [7.112, 9.356, 7.728], [8.732, 4.411, 6.523], [4.313, 8.902, 7.907], [8.168, 8.371, 5.495], [1.017, 1.712, 9.61], [10.382, 0.979, 10.498], [10.48, 8.079, 9.942], [4.19, 2.051, 8.047], [7.878, 3.098, 6.03], [0.505, 9.854, 18.642], [3.019, 8.172, 18.413], [1.158, 1.964, 18.433], [1.806, 6.854, 15.927], [0.72, 4.243, 24.504], [4.78, 9.803, 17.528], [4.221, 4.243, 24.504], [0.721, 9.492, 24.505], [9.473, 1.834, 22.495], [4.338, 5.99, 20.788], [3.52, 0.366, 15.554], [7.721, 9.491, 24.504], [5.183, 1.134, 16.417], [0.026, 6.51, 16.934], [6.199, 7.265, 20.364], [4.222, 9.491, 24.504], [2.362, 7.154, 20.336], [5.972, 9.809, 22.685], [5.97, 1.836, 22.495], [9.472, 9.808, 22.684], [9.903, 5.852, 18.745], [9.229, 5.61, 15.659], [4.296, 4.764, 19.115], [2.47, 8.341, 24.075], [4.218, 7.051, 24.442], [3.812, 8.587, 20.727], [9.472, 3.092, 24.077], [5.812, 9.146, 19.628], [4.222, 5.676, 22.974], [7.723, 4.242, 24.505], [7.724, 7.05, 24.445], [4.223, 1.802, 24.451], [9.471, 7.007, 20.328], [2.471, 4.561, 22.686], [1.019, 4.681, 17.177], [7.143, 0.544, 16.502], [9.472, 4.556, 22.682], [5.972, 3.091, 24.078], [9.472, 8.341, 24.076], [3.852, 2.208, 17.452], [0.721, 7.05, 24.449], [4.223, 0.429, 22.979], [2.466, 7.087, 22.491], [9.327, 3.203, 19.051], [0.722, 1.801, 24.45], [2.614, 0.013, 19.195], [2.72, 4.999, 15.974], [2.296, 1.728, 20.321], [2.473, 1.839, 22.496], [0.673, 8.288, 20.046], [0.795, 4.277, 19.226], [2.471, 3.093, 24.079], [0.608, 0.439, 20.748], [0.757, 5.785, 20.877], [9.576, 1.769, 20.379], [5.973, 4.559, 22.686], [5.972, 7.084, 22.493], [2.156, 1.615, 16.66], [10.15, 8.344, 17.583], [5.679, 3.403, 20.097], [7.729, 5.983, 20.885], [7.723, 0.426, 22.977], [0.721, 5.678, 22.975], [5.746, 6.312, 18.62], [6.355, 1.352, 18.713], [7.721, 1.8, 24.447], [0.723, 0.429, 22.978], [2.452, 5.748, 18.945], [7.724, 5.676, 22.975], [9.475, 7.084, 22.493], [5.971, 8.342, 24.074], [2.472, 9.813, 22.687], [3.064, 8.863, 16.292], [3.994, 9.4, 19.186], [0.671, 2.99, 20.821], [7.638, 1.138, 20.877], [1.374, 10.206, 16.841], [6.56, 5.533, 15.298], [5.328, 2.53, 14.988], [7.249, 5.903, 12.323], [4.386, 1.006, 20.715], [7.274, 9.561, 18.109], [7.391, 4.025, 17.06], [9.23, 0.385, 18.678], [4.614, 7.335, 15.97], [7.963, 4.442, 15.554], [5.965, 1.778, 20.341], [2.888, 3.491, 19.726], [10.415, 3.252, 14.111], [1.168, 9.873, 12.113], [9.084, 2.887, 15.65], [5.861, 6.505, 16.668], [8.335, 2.092, 17.459], [7.022, 7.685, 16.899], [4.341, 4.949, 17.094], [3.576, 2.468, 12.917]]}, "structure_after_r2SCAN": {"cell_angstrom": [10.5, 10.5, 30.0], "elements": "Si O Si O O O O O O Si O O O O Si Si O Si O Si O O O O Si O Si Si O O Si O O Si Si Si O O O Si O Si O O O Si Si Si Si O O O O O O O O O O O Si Si O O Si O O Si O O O O Hf O O O O O O O O O O O Hf Hf Hf O Hf O O O O O Hf Hf O O Hf O Hf O O O Hf O O O O Hf Hf O O Hf O O O O Hf Hf O O Hf Hf O O Hf O O Hf O O O Hf Hf O O O Hf O Hf O Hf O Lu V O O O O O O O Lu O O O V V O Lu O O V Lu O O O", "tags": "111010101100101011100001100001100000100110101101111001101110001000011100111121222112111212221112212122221211222122212111211211122111122112212222111111111111111111111111", "positions_angstrom": [[4.85, 9.623, 11.698], [2.084, 2.228, 10.704], [2.221, 8.723, 11.693], [9.895, 1.526, 6.424], [3.735, 4.492, 14.306], [2.95, 8.216, 5.701], [3.639, 8.849, 12.543], [3.954, 6.67, 9.126], [1.95, 2.813, 15.302], [10.463, 0.457, 12.048], [7.539, 0.433, 5.655], [5.524, 9.154, 5.626], [1.464, 7.292, 11.94], [8.316, 4.594, 8.067], [7.741, 9.641, 11.695], [4.426, 3.384, 8.949], [5.726, 3.72, 12.68], [7.214, 4.65, 9.26], [0.301, 1.633, 13.05], [0.412, 2.685, 6.966], [1.203, 8.597, 7.613], [1.874, 0.763, 8.591], [1.94, 2.366, 6.55], [7.364, 6.203, 9.781], [8.104, 6.545, 11.192], [10.326, 4.081, 6.401], [7.068, 9.426, 6.096], [8.041, 10.284, 8.696], [0.317, 2.795, 8.595], [5.199, 8.682, 10.407], [3.564, 1.986, 11.334], [9.375, 7.399, 7.647], [2.1, 6.208, 7.196], [9.219, 7.242, 6.029], [4.06, 9.236, 6.356], [2.875, 1.327, 7.401], [8.148, 7.978, 19.599], [3.12, 4.274, 8.621], [8.546, 5.795, 5.704], [7.197, 4.147, 12.255], [6.284, 9.841, 12.442], [1.636, 7.568, 6.423], [8.074, 8.088, 11.562], [5.764, 4.244, 8.596], [7.485, 3.786, 10.653], [4.619, 3.248, 13.765], [8.265, 1.59, 6.532], [4.041, 8.272, 9.354], [0.516, 6.76, 10.716], [4.53, 2.959, 10.483], [7.588, 10.263, 10.215], [0.289, 7.352, 5.496], [3.415, 0.221, 6.357], [9.677, 6.013, 11.226], [2.668, 8.757, 10.117], [9.588, 9.929, 8.36], [8.252, 3.596, 13.378], [4.165, 0.487, 11.176], [9.003, 10.325, 12.426], [7.849, 1.303, 8.111], [10.303, 8.498, 8.41], [2.657, 5.803, 8.67], [1.424, 5.876, 9.728], [7.112, 9.356, 7.728], [8.732, 4.411, 6.523], [4.313, 8.902, 7.907], [8.168, 8.371, 5.495], [1.007, 1.704, 9.603], [10.386, 0.953, 10.489], [10.475, 8.082, 9.946], [4.19, 2.051, 8.047], [7.878, 3.098, 6.03], [0.65, 9.521, 18.348], [3.122, 7.751, 18.019], [1.245, 1.37, 18.118], [1.752, 6.624, 15.714], [0.83, 3.84, 24.137], [4.706, 9.407, 17.054], [4.332, 3.84, 24.137], [0.831, 9.089, 24.138], [9.583, 1.43, 22.128], [4.331, 5.482, 20.477], [3.638, 0.059, 15.149], [7.832, 9.088, 24.137], [5.304, 0.76, 16.131], [-0.049, 6.247, 16.607], [6.26, 7.035, 20.025], [4.333, 9.088, 24.137], [2.551, 6.714, 19.895], [6.082, 9.406, 22.318], [6.08, 1.432, 22.128], [9.583, 9.405, 22.317], [9.923, 5.538, 18.414], [9.273, 5.293, 15.279], [4.508, 4.256, 18.878], [2.581, 7.938, 23.708], [4.328, 6.648, 24.075], [4.191, 7.997, 20.255], [9.583, 2.689, 23.71], [6.005, 8.791, 18.97], [4.332, 5.273, 22.607], [7.834, 3.839, 24.138], [7.834, 6.647, 24.078], [4.333, 1.398, 24.084], [9.539, 6.662, 20.015], [2.581, 4.157, 22.319], [0.916, 4.408, 16.794], [7.255, 0.081, 16.23], [9.583, 4.153, 22.315], [6.082, 2.688, 23.711], [9.583, 7.937, 23.708], [3.925, 1.66, 17.266], [0.832, 6.647, 24.081], [4.333, 0.026, 22.612], [2.576, 6.684, 22.124], [9.459, 2.852, 18.704], [0.833, 1.398, 24.083], [2.756, -0.483, 18.968], [2.827, 4.842, 16.033], [2.436, 1.336, 19.94], [2.584, 1.436, 22.129], [0.837, 7.875, 19.615], [0.83, 3.944, 18.891], [2.582, 2.69, 23.712], [0.723, 0.05, 20.408], [0.91, 5.388, 20.469], [9.704, 1.395, 20.022], [6.083, 4.156, 22.319], [6.083, 6.681, 22.126], [2.298, 1.166, 16.338], [9.918, 8.097, 17.299], [5.834, 3.032, 19.886], [7.818, 5.642, 20.521], [7.833, 0.023, 22.61], [0.831, 5.275, 22.608], [5.808, 5.924, 18.385], [6.358, 1.152, 18.292], [7.832, 1.397, 24.08], [0.833, 0.026, 22.611], [2.615, 5.348, 18.384], [7.834, 5.272, 22.608], [9.585, 6.681, 22.126], [6.082, 7.938, 23.707], [2.583, 9.409, 22.32], [3.125, 8.495, 15.813], [4.155, 8.961, 18.692], [0.791, 2.605, 20.445], [7.731, 0.741, 20.478], [1.504, 9.716, 16.525], [6.556, 5.127, 15.0], [5.39, 2.316, 14.853], [7.314, 5.766, 12.344], [4.522, 0.607, 20.358], [7.788, 8.976, 17.627], [7.434, 3.69, 16.801], [9.352, 0.046, 18.361], [4.496, 6.742, 15.851], [7.975, 4.105, 15.265], [6.09, 1.367, 19.966], [2.923, 3.125, 19.312], [10.645, 3.242, 14.216], [1.186, 9.868, 12.127], [9.178, 2.565, 15.449], [5.867, 5.985, 16.454], [8.37, 1.734, 17.173], [7.055, 7.169, 16.578], [4.62, 4.391, 16.876], [3.562, 2.357, 12.882]]}, "run_times": ["melt and quench of 2 cells with the learned potential PET-MAD, 64 runs (168 atoms): 2,407 to 5,410 s each on 4 vCPUs (AMD EPYC, Intel Xeon).", "r²SCAN relaxation, 128 runs (168 atoms): 108 to 1,601 s each on 16 vCPUs (AMD EPYC, Intel Xeon).", "HSE06 single point, 4 runs (168 atoms): 664 to 1,218 s each on 16 vCPUs (AMD EPYC, Intel Xeon)."]}